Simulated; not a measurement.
{"series": "Al(N(CH3)2)* → Al* + N(CH3)2*, on the clean faces of conductors", "what_changes": "the face", "about": "These values are gathered from the members' own records, and the series may have further members that aren't given here. A pair of members is compared in the methods that have both. The methods disagree on it if two put it in opposite orders, each by more than any stated margin, and it's otherwise too close to tell if one is within that margin. Signs are counted likewise. A percentage is null where the mean size is within the margin. Agreement between methods doesn't show that they're right.", "quantities": [{"quantity": "the reaction's energy, in eV", "methods_and_checks": ["Plane-wave PAW DFT. rev-vdW-DF2 made the structures and vibrations, from starts that learned potentials proposed, and r²SCAN+rVV10, optB88-vdW and RPBE are single points on those structures. optB88-vdW is close kin to rev-vdW-DF2, so their agreement shows little, and RPBE has no dispersion, so it binds large fragments too weakly. A star marks what is adsorbed. Each fragment is alone in its cell on a clean face, where a film that grows is crowded and rough. Energies are electronic, with no zero-point energy unless they say so. Against 9 binding energies of H, O and small molecules on Ru, Rh and Ir, derived from measurements, the mean absolute error was 0.33 eV (29% of the mean size) in rev-vdW-DF2, 0.49 (43%) in r²SCAN+rVV10, 0.33 (29%) in optB88-vdW and 0.29 (25%) in RPBE. In rev-vdW-DF2, all of them were too strong. RPBE's error is mostly that of NH₃ and two alkanes, which it binds too weakly or not at all. In rev-vdW-DF2, 7 differences between them of over 0.2 eV (0.61 on average) were 25% off, and 100% had the right sign. So rev-vdW-DF2 missed our pass mark (0.2 eV and 25%, with differences under 50% off and 85% right in sign). Trends between faces are barely tested. No measured case had a halogen, a precursor or a large ligand, or was on Mo or a compound. In all 26 whole reactions that were checked against tabulated enthalpies (of metal halides, carbonyls and RuO₄), all four methods put the way from the gaseous precursor to the film too far uphill, by a mean 1.6 to 1.9 eV a molecule (47% to 57% of the mean size). Their spread doesn't show this error, and how it's shared among the steps is unknown."], "members": [{"member": "Al₃Sc(111)", "rev-vdW-DF2": 0.0, "r²SCAN+rVV10": 0.07, "optB88-vdW": -0.01, "RPBE": 0.49}, {"member": "Al₃Ta(110)", "rev-vdW-DF2": -0.36, "r²SCAN+rVV10": -0.33, "optB88-vdW": -0.36, "RPBE": -0.41}, {"member": "Al₃Ti(110)", "rev-vdW-DF2": -0.17, "r²SCAN+rVV10": -0.17, "optB88-vdW": -0.19, "RPBE": -0.2}, {"member": "CoAl(110)", "rev-vdW-DF2": 0.64, "r²SCAN+rVV10": 0.63, "optB88-vdW": 0.7, "RPBE": 1.32}, {"member": "D0₂₃-ZrAl₃(110)", "rev-vdW-DF2": -0.59, "r²SCAN+rVV10": -0.6, "optB88-vdW": -0.57, "RPBE": -0.58}, {"member": "IrAl(110)", "rev-vdW-DF2": 0.85, "r²SCAN+rVV10": 0.92, "optB88-vdW": 0.9, "RPBE": 1.48}, {"member": "Mo(110)", "rev-vdW-DF2": -0.15, "r²SCAN+rVV10": -0.15, "optB88-vdW": -0.12, "RPBE": -0.04}, {"member": "Mo(111)", "rev-vdW-DF2": -0.06, "r²SCAN+rVV10": -0.16, "optB88-vdW": -0.03, "RPBE": 0.16}, {"member": "Mo(321)", "rev-vdW-DF2": -0.47, "r²SCAN+rVV10": -0.46, "optB88-vdW": -0.46, "RPBE": -0.46}, {"member": "NiAl(100)", "rev-vdW-DF2": -0.43, "r²SCAN+rVV10": -0.45, "optB88-vdW": -0.45, "RPBE": -0.48}, {"member": "NiAl(110)", "rev-vdW-DF2": 1.0, "r²SCAN+rVV10": 1.23, "optB88-vdW": 0.96, "RPBE": 1.53}, {"member": "Ni₂Al₃(10-11)", "rev-vdW-DF2": -0.52, "r²SCAN+rVV10": -0.48, "optB88-vdW": -0.52, "RPBE": -0.66}, {"member": "RhAl(110)", "rev-vdW-DF2": 0.8, "r²SCAN+rVV10": 0.86, "optB88-vdW": 0.84, "RPBE": 1.44}, {"member": "RuAl(100)", "rev-vdW-DF2": 0.43, "r²SCAN+rVV10": 0.58, "optB88-vdW": 0.41, "RPBE": 0.29}, {"member": "RuAl(110)", "rev-vdW-DF2": 0.35, "r²SCAN+rVV10": 0.4, "optB88-vdW": 0.4, "RPBE": 1.04}, {"member": "W(110)", "rev-vdW-DF2": -0.13, "r²SCAN+rVV10": -0.16, "optB88-vdW": -0.09, "RPBE": -0.03}, {"member": "γ-TiAl(110)", "rev-vdW-DF2": 0.44, "r²SCAN+rVV10": 0.55, "optB88-vdW": 0.43, "RPBE": 0.53}, {"member": "η₂-CuAl(001)", "rev-vdW-DF2": 0.25, "r²SCAN+rVV10": 0.5, "optB88-vdW": 0.19, "RPBE": 0.16}, {"member": "θ-CuAl₂(001)", "rev-vdW-DF2": -0.05, "r²SCAN+rVV10": -0.18, "optB88-vdW": -0.03, "RPBE": -0.04}, {"member": "θ-CuAl₂(101)", "rev-vdW-DF2": -0.01, "r²SCAN+rVV10": -0.09, "optB88-vdW": -0.01, "RPBE": 0.0}], "agreement": {"margin": 0.05, "all methods but RPBE": {"on_each_member's_sign": {"agree": 16, "disagree": 0, "too_close_to_tell": 4}, "on_each_pair's_order": {"agree": 164, "disagree": 1, "too_close_to_tell": 25}}, "all methods": {"on_each_member's_sign": {"agree": 14, "disagree": 1, "too_close_to_tell": 5}, "on_each_pair's_order": {"agree": 156, "disagree": 7, "too_close_to_tell": 27}}, "r²SCAN+rVV10 against rev-vdW-DF2": {"on_each_member's_sign": {"agree": 17, "disagree": 0, "too_close_to_tell": 3}, "on_each_pair's_order": {"agree": 168, "disagree": 1, "too_close_to_tell": 21}, "mean_difference": 0.0345, "mean_absolute_difference_as_percent_of_the_mean_size": 18.8, "mean_absolute_difference_in_changes_between_members_as_percent_of_their_mean_size": 19.5}, "optB88-vdW against rev-vdW-DF2": {"on_each_member's_sign": {"agree": 16, "disagree": 0, "too_close_to_tell": 4}, "on_each_pair's_order": {"agree": 174, "disagree": 0, "too_close_to_tell": 16}, "mean_difference": 0.0085, "mean_absolute_difference_as_percent_of_the_mean_size": 6.9, "mean_absolute_difference_in_changes_between_members_as_percent_of_their_mean_size": 6.7}, "RPBE against rev-vdW-DF2": {"on_each_member's_sign": {"agree": 14, "disagree": 1, "too_close_to_tell": 5}, "on_each_pair's_order": {"agree": 165, "disagree": 5, "too_close_to_tell": 20}, "mean_difference": 0.186, "mean_absolute_difference_as_percent_of_the_mean_size": 61.3, "mean_absolute_difference_in_changes_between_members_as_percent_of_their_mean_size": 59.2}}}, {"quantity": "the barrier, as the rise from the reactants to the highest of them, the top and the products, in eV", "methods_and_checks": ["Plane-wave PAW DFT. rev-vdW-DF2 made the structures and vibrations, from starts that learned potentials proposed, and r²SCAN+rVV10, optB88-vdW and RPBE are single points on those structures. optB88-vdW is close kin to rev-vdW-DF2, so their agreement shows little, and RPBE has no dispersion, so it binds large fragments too weakly. A star marks what is adsorbed. Each fragment is alone in its cell on a clean face, where a film that grows is crowded and rough. Energies are electronic, with no zero-point energy unless they say so. Against 15 barriers of small molecules on Ru, Rh, Ir and NiAl, derived from measurements (three are those of functionals that match molecular beams, one of them RPBE), the mean absolute error was 0.41 eV (46% of the mean size) in rev-vdW-DF2, 0.50 (55%) in r²SCAN+rVV10, 0.35 (39%) in optB88-vdW and 0.16 (18%) in RPBE. On average rev-vdW-DF2 put the 7 from the gas 0.56 eV (77%) too low, the 5 splittings on the surface 0.29 eV (31%) too low and the 3 recombinations 0.28 eV (22%) too high. In rev-vdW-DF2, 29 differences between them of over 0.2 eV (0.87 on average) were 58% off, and 86% had the right sign. So rev-vdW-DF2 missed our pass mark (0.2 eV and 25%, with differences under 50% off and 85% right in sign). RPBE met it. Trends between faces are barely tested. No measured case had a halogen, a precursor or a large ligand, or was on Mo or a silicide. In all 26 whole reactions that were checked against tabulated enthalpies (of metal halides, carbonyls and RuO₄), all four methods put the way from the gaseous precursor to the film too far uphill, by a mean 1.6 to 1.9 eV a molecule (47% to 57% of the mean size). Their spread doesn't show this error, and how it's shared among the steps is unknown."], "members": [{"member": "Al₃Sc(111)", "rev-vdW-DF2": 0.49, "r²SCAN+rVV10": 0.71, "optB88-vdW": 0.46, "RPBE": 0.86}, {"member": "Al₃Ta(110)", "rev-vdW-DF2": 0.37, "r²SCAN+rVV10": 0.49, "optB88-vdW": 0.35, "RPBE": 0.26}, {"member": "Al₃Ti(110)", "rev-vdW-DF2": 0.66, "r²SCAN+rVV10": 0.79, "optB88-vdW": 0.63, "RPBE": 0.54}, {"member": "CoAl(110)", "rev-vdW-DF2": 1.17, "r²SCAN+rVV10": 1.23, "optB88-vdW": 1.21, "RPBE": 1.79}, {"member": "D0₂₃-ZrAl₃(110)", "rev-vdW-DF2": 0.61, "r²SCAN+rVV10": 0.76, "optB88-vdW": 0.59, "RPBE": 0.48}, {"member": "IrAl(110)", "rev-vdW-DF2": 1.3, "r²SCAN+rVV10": 1.42, "optB88-vdW": 1.33, "RPBE": 1.9}, {"member": "Mo(110)", "rev-vdW-DF2": 0.55, "r²SCAN+rVV10": 0.64, "optB88-vdW": 0.56, "RPBE": 0.55}, {"member": "Mo(111)", "rev-vdW-DF2": 0.41, "r²SCAN+rVV10": 0.49, "optB88-vdW": 0.41, "RPBE": 0.33}, {"member": "Mo(321)", "rev-vdW-DF2": 0.5, "r²SCAN+rVV10": 0.63, "optB88-vdW": 0.51, "RPBE": 0.49}, {"member": "NiAl(100)", "rev-vdW-DF2": 0.8, "r²SCAN+rVV10": 0.95, "optB88-vdW": 0.78, "RPBE": 0.76}, {"member": "NiAl(110)", "note": "On a rigid slab the saddle has no imaginary mode, so its lowest one is left out of the rates.", "rev-vdW-DF2": 1.24, "r²SCAN+rVV10": 1.51, "optB88-vdW": 1.19, "RPBE": 1.66}, {"member": "Ni₂Al₃(10-11)", "rev-vdW-DF2": 0.74, "r²SCAN+rVV10": 0.92, "optB88-vdW": 0.71, "RPBE": 0.69}, {"member": "RhAl(110)", "rev-vdW-DF2": 1.16, "r²SCAN+rVV10": 1.26, "optB88-vdW": 1.18, "RPBE": 1.75}, {"member": "RuAl(100)", "rev-vdW-DF2": 0.9, "r²SCAN+rVV10": 1.13, "optB88-vdW": 0.83, "RPBE": 0.84}, {"member": "RuAl(110)", "rev-vdW-DF2": 0.77, "r²SCAN+rVV10": 0.84, "optB88-vdW": 0.81, "RPBE": 1.43}, {"member": "W(110)", "rev-vdW-DF2": 0.53, "r²SCAN+rVV10": 0.62, "optB88-vdW": 0.54, "RPBE": 0.53}, {"member": "γ-TiAl(110)", "rev-vdW-DF2": 1.0, "r²SCAN+rVV10": 1.17, "optB88-vdW": 0.98, "RPBE": 0.96}, {"member": "η₂-CuAl(001)", "rev-vdW-DF2": 0.93, "r²SCAN+rVV10": 1.2, "optB88-vdW": 0.87, "RPBE": 0.81}, {"member": "θ-CuAl₂(001)", "rev-vdW-DF2": 0.58, "r²SCAN+rVV10": 0.73, "optB88-vdW": 0.55, "RPBE": 0.49}, {"member": "θ-CuAl₂(101)", "rev-vdW-DF2": 0.53, "r²SCAN+rVV10": 0.71, "optB88-vdW": 0.5, "RPBE": 0.44}], "agreement": {"margin": 0.05, "all methods but RPBE": {"on_each_member's_sign": {"agree": 20, "disagree": 0}, "on_each_pair's_order": {"agree": 153, "disagree": 5, "too_close_to_tell": 32}}, "all methods": {"on_each_member's_sign": {"agree": 20, "disagree": 0}, "on_each_pair's_order": {"agree": 140, "disagree": 19, "too_close_to_tell": 31}}, "r²SCAN+rVV10 against rev-vdW-DF2": {"on_each_member's_sign": {"agree": 20, "disagree": 0}, "on_each_pair's_order": {"agree": 161, "disagree": 2, "too_close_to_tell": 27}, "mean_difference": 0.148, "mean_absolute_difference_as_percent_of_the_mean_size": 19.4, "mean_absolute_difference_in_changes_between_members_as_percent_of_their_mean_size": 21.5}, "optB88-vdW against rev-vdW-DF2": {"on_each_member's_sign": {"agree": 20, "disagree": 0}, "on_each_pair's_order": {"agree": 163, "disagree": 0, "too_close_to_tell": 27}, "mean_difference": -0.0125, "mean_absolute_difference_as_percent_of_the_mean_size": 3.7, "mean_absolute_difference_in_changes_between_members_as_percent_of_their_mean_size": 10.8}, "RPBE against rev-vdW-DF2": {"on_each_member's_sign": {"agree": 20, "disagree": 0}, "on_each_pair's_order": {"agree": 148, "disagree": 12, "too_close_to_tell": 30}, "mean_difference": 0.116, "mean_absolute_difference_as_percent_of_the_mean_size": 27.6, "mean_absolute_difference_in_changes_between_members_as_percent_of_their_mean_size": 91.8}}}]}